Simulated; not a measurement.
{"material": "amorphous In₆₄Sn₃₆ oxide", "family": "amorphous oxide semiconductors", "design": {"base": "Sn", "second": "In", "second_percent": 64, "third": null, "third_percent": 0, "fourth": null, "fourth_percent": 0}, "nominal_atomic_percent": {"In": 23.88, "O": 62.69, "Sn": 13.43}, "method": "One cell of this glass, which learned potentials quenched from the melt and DFT then relaxed. One cell's values scatter about the glass's. Springs kept the hot anions from pairing. So fast a quench leaves more disorder than a real glass has, and the composition may really crystallise or unmix. VASP then calculated the cells in r²SCAN+rVV10 at one k-point, without spin. A cell counts as relaxed if no force is over 0.15 eV/Å. A learned potential proposes how the ions follow a strain or a field, and directions in which it slides are pinned. That can leave one cell's modulus a fifth too high. The moduli are Voigt's averages, an upper bound. Neighbours are counted within 1.32 times the cation's usual distance to its three nearest anions, and their means are over the cations. The mean bond length averages each kind of bond's median. The formation energy is from the elements' crystals and molecules, whose runs had their own cutoff and k-meshes, with no correction. The electrons' responses are plain r²SCAN's. The spectrum is of independent electrons on a finer mesh, with the empty bands raised by HSE06's shift. Tauc's line is fitted where α is 30,000 to 200,000 per cm, and no gap is given where it ends well below the cells' lowest transitions. The index is at 633 nm, from ε∞ in a finite field, with that spectrum's dispersion.", "check_against_measurements": {"summary": "Against measurements on dense films and bulk glasses of oxides and oxynitrides, this method's mean error, and its root-mean-square error in a change, were: density 1% low and 5% (45 cases); Young's modulus 18% low and 21% (29 cases); index 1% high and 3% (34 cases); dielectric constant κ 3% low and 37% (76 cases); Tauc gap 13% low and 23% (31 cases, and 1 with no value). Over amorphous materials of all sorts, they were 1% high and 2% for 50 bond lengths, and 1% high and 13% for 53 coordination numbers. No formation energy or thermal conductivity was compared.", "properties": {"density": {"bar": "met", "least_change_taken_as_resolved": "12%"}, "Young's modulus": {"bar": "missed, with an error in a change of 21% (23% among films), against a bar of 11% and 64% for predicting no change", "least_change_taken_as_resolved": "26%"}, "refractive index": {"bar": "missed, with an error in a change of 4.1% among films, against a bar of 3.5% and 19% for predicting no change", "least_change_taken_as_resolved": "7%"}, "dielectric constant κ": {"bar": "missed, with an error in a change of 37% (45% among films), against a bar of 15% and 90% for predicting no change", "least_change_taken_as_resolved": "57%"}, "mean bond length": {"bar": "missed, with an error in a change of 2.7% among films, against a bar of 2% and 22% for predicting no change", "least_change_taken_as_resolved": "4%"}, "mean coordination number": {"bar": "missed, with an error in a change of 13% (15% among films), against a bar of 10% and 69% for predicting no change", "least_change_taken_as_resolved": "17%"}}}, "atoms_in_the_cell": {"In": 24, "O": 62, "Sn": 13}, "density_g_per_cm3": 6.747, "youngs_modulus_gpa": 120.917, "mean_coordination": 5.703, "mean_bond_length_angstrom": 2.12, "formation_energy_ev_per_atom": -1.782, "bulk_modulus_gpa": 121.271, "shear_modulus_gpa": 45.327, "failures": [], "structure_from_the_learned_potential": {"cubic_cell_side_angstrom": 10.978, "positions_angstrom": {"In": [[5.488, 6.531, 1.366], [1.343, 1.362, 6.398], [5.305, 8.14, 9.575], [2.187, 1.751, 1.36], [2.426, 10.697, 9.49], [4.455, 2.095, 7.791], [2.019, 4.933, 6.662], [1.179, 2.895, 9.423], [2.562, 7.062, 4.055], [0.202, 4.107, 4.06], [0.756, 7.379, 9.595], [5.668, 3.382, 2.059], [9.144, 2.553, 7.625], [2.352, 8.147, 1.061], [7.635, 8.473, 6.344], [6.946, 10.913, 8.554], [10.56, 7.298, 5.266], [9.501, 3.329, 1.425], [2.773, 8.394, 7.16], [8.283, 8.397, 10.221], [6.289, 5.384, 7.716], [6.759, 2.832, 10.05], [10.434, 10.722, 0.135], [10.117, 0.842, 3.338]], "O": [[6.547, 9.912, 10.451], [3.838, 9.327, 8.64], [9.685, 8.276, 6.789], [6.996, 8.76, 8.298], [8.322, 2.164, 5.8], [2.358, 6.09, 10.396], [5.993, 0.93, 6.926], [5.948, 9.994, 2.168], [8.277, 0.029, 3.672], [2.583, 3.512, 0.024], [1.255, 9.28, 10.533], [3.532, 6.118, 5.71], [6.318, 2.319, 4.03], [8.136, 1.581, 9.125], [10.677, 1.134, 7.682], [5.125, 5.07, 3.071], [2.612, 6.235, 2.186], [3.92, 2.231, 2.524], [8.284, 10.556, 6.664], [6.443, 1.851, 0.935], [5.207, 4.664, 0.367], [1.151, 3.448, 2.285], [0.871, 8.323, 3.975], [4.733, 7.453, 3.577], [3.168, 9.029, 5.222], [9.582, 2.828, 3.592], [9.69, 6.884, 9.446], [2.528, 1.367, 8.168], [0.985, 5.831, 4.952], [5.345, 1.138, 9.547], [7.221, 7.304, 2.287], [3.806, 3.045, 6.01], [2.65, 4.033, 8.373], [6.285, 6.947, 6.257], [9.103, 5.325, 4.812], [9.586, 9.878, 9.323], [2.487, 0.894, 4.726], [8.055, 4.459, 8.173], [5.345, 3.74, 8.768], [6.822, 6.963, 10.519], [0.053, 10.902, 5.171], [7.675, 4.379, 2.646], [3.439, 0.218, 0.401], [4.65, 6.315, 8.645], [8.209, 4.085, 10.931], [1.005, 1.127, 10.547], [0.896, 3.308, 5.837], [9.054, 7.937, 3.904], [0.496, 7.075, 0.739], [5.069, 0.201, 4.624], [9.614, 1.283, 1.292], [3.039, 9.445, 2.688], [4.33, 8.003, 0.479], [10.62, 3.874, 8.332], [6.704, 9.277, 4.628], [10.318, 5.246, 2.306], [6.35, 4.441, 5.726], [10.884, 4.19, 10.868], [9.018, 9.322, 1.1], [1.41, 6.887, 7.606], [1.235, 9.841, 7.601], [0.911, 0.207, 2.418]], "Sn": [[9.411, 4.951, 9.586], [10.231, 10.172, 7.372], [1.661, 10.153, 4.04], [7.84, 3.648, 4.577], [3.825, 4.829, 9.84], [7.83, 9.254, 2.741], [4.195, 1.97, 4.446], [8.706, 6.167, 2.953], [5.407, 0.182, 0.494], [1.303, 5.174, 1.052], [5.318, 5.93, 4.828], [7.052, 0.564, 5.235], [4.78, 9.418, 3.778]]}}, "structure_relaxed_by_dft": {"cubic_cell_side_angstrom": 10.92, "positions_angstrom": {"In": [[5.308, 6.565, 1.786], [1.267, 1.244, 6.468], [5.136, 8.196, 9.266], [2.258, 1.474, 1.443], [2.266, 10.58, 9.285], [4.366, 2.51, 7.744], [1.569, 4.928, 6.813], [1.383, 2.888, 9.472], [2.219, 6.698, 3.831], [0.646, 3.819, 3.925], [1.078, 7.524, 9.509], [5.595, 3.372, 2.116], [9.183, 2.692, 7.578], [2.698, 8.728, 1.071], [7.119, 8.398, 6.456], [6.557, 0.13, 8.275], [10.19, 7.215, 5.182], [9.591, 3.285, 1.407], [2.537, 8.187, 6.795], [8.345, 8.363, 10.162], [6.515, 5.519, 7.883], [6.841, 2.773, 10.106], [10.332, 10.713, 0.074], [10.069, 0.892, 3.284]], "O": [[6.509, 9.768, 10.143], [3.06, 8.67, 8.828], [9.264, 8.283, 6.64], [5.616, 9.352, 7.536], [8.399, 2.265, 5.744], [2.208, 5.989, 10.43], [5.666, 1.355, 6.598], [5.939, 9.797, 2.043], [8.271, 10.862, 3.709], [2.78, 3.468, 0.129], [1.092, 9.263, 10.668], [3.131, 6.16, 5.786], [6.377, 2.418, 3.994], [7.963, 1.609, 8.864], [10.511, 1.115, 7.71], [5.401, 5.04, 3.381], [2.366, 4.779, 2.967], [3.948, 2.097, 2.6], [7.985, 10.545, 6.638], [6.382, 1.798, 0.978], [5.202, 4.837, 0.591], [0.822, 2.857, 2.064], [1.101, 8.273, 4.767], [4.245, 7.354, 3.415], [3.396, 9.357, 5.367], [9.619, 2.931, 3.638], [9.997, 6.892, 10.02], [2.584, 1.397, 8.122], [0.579, 5.656, 4.973], [5.208, 1.2, 9.527], [7.322, 7.238, 1.679], [3.928, 3.438, 5.7], [2.839, 4.042, 8.324], [5.845, 6.782, 6.281], [8.654, 5.667, 4.628], [9.536, 9.808, 9.182], [2.528, 0.977, 4.817], [8.416, 4.666, 8.007], [5.518, 3.848, 8.912], [7.183, 7.337, 8.828], [10.914, 10.893, 5.149], [7.737, 4.299, 2.458], [3.45, 10.799, 0.318], [4.631, 6.258, 8.713], [8.373, 4.071, 10.738], [1.077, 1.075, 10.486], [0.953, 3.169, 5.845], [9.332, 7.932, 3.355], [1.623, 7.107, 1.847], [5.379, 0.128, 4.404], [9.43, 1.235, 1.25], [3.179, 9.8, 2.796], [4.458, 7.854, 0.371], [10.892, 3.94, 8.228], [6.712, 8.655, 4.349], [10.407, 5.241, 2.124], [6.494, 4.3, 6.012], [0.124, 4.146, 10.785], [8.928, 9.373, 0.969], [1.072, 6.846, 7.566], [1.114, 9.854, 7.443], [0.874, 10.913, 2.475]], "Sn": [[9.674, 5.016, 9.524], [10.005, 10.122, 7.221], [1.724, 10.105, 4.185], [7.839, 3.808, 4.533], [3.893, 4.886, 9.928], [7.82, 9.165, 2.649], [4.327, 1.832, 4.562], [8.704, 6.125, 2.64], [5.461, 0.082, 0.437], [1.448, 5.058, 1.187], [4.897, 5.323, 5.262], [7.132, 0.789, 5.178], [4.808, 9.221, 3.875]]}}, "run_times": ["melt and quench on the learned potential PET-MAD-S 1.6 (99 atoms): 5,874 s on 4 vCPUs (Intel Xeon).", "r²SCAN+rVV10 relaxation in VASP, 6 runs (99 to 102 atoms): 604 to 5,262 s each on 16 vCPUs (AMD EPYC, Intel Xeon).", "r²SCAN response to a field in VASP, 4 runs (99 to 102 atoms): 1,759 to 4,080 s each on 16 vCPUs (AMD EPYC, Intel Xeon).", "r²SCAN+rVV10 force constants in VASP, 4 runs (99 to 102 atoms): 785 to 1,230 s each on 16 vCPUs (AMD EPYC, Intel Xeon).", "r²SCAN+rVV10 elastic constants in VASP, 6 runs (99 to 102 atoms): 1,225 to 2,383 s each on 16 vCPUs (AMD EPYC, Intel Xeon).", "HSE06 levels in VASP, 4 runs (99 to 102 atoms): 200 to 307 s each on 16 vCPUs (AMD EPYC, Intel Xeon).", "r²SCAN optical spectrum in VASP, 4 runs (99 to 102 atoms): 1,059 to 2,155 s each on 16 vCPUs (AMD EPYC, Intel Xeon).", "melt and quench on the learned potential PET-MAD-S 1.6 (with VASP's single points, to correct its pressure), 3 runs (102 atoms): 4,476 to 5,258 s each on 16 vCPUs (AMD EPYC).", "melt and quench on the learned potential PET-MAD-S 1.6, 2 runs (99 atoms): 2,923 to 5,347 s each on 16 vCPUs (AMD EPYC)."]}